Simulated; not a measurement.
{"formula": "Ru2Ge3", "space_group": "P-4c2", "property": "an insulator's optical gap, which is its quasiparticle gap less the exciton's binding", "method": {"name": "G₀W₀ with the Wannier–Mott model, starting from the crystal as relaxed in r²SCAN", "program": "dft", "as_run": ["Optical gap by G₀W₀, with the Wannier–Mott model in place of the Bethe–Salpeter equation, in the DFT code, from r²SCAN's states on its structure from r²SCAN. Spin–orbit coupling, phonons and the ions' screening are left out."], "by_quantity": ["optical gap: G₀W₀ and the Wannier–Mott model, for the lowest exciton, which may be dark or indirect; with the binding by the Wannier–Mott model"], "in_general": "The lowest singlet exciton's binding energy is taken off G₀W₀'s gap from r²SCAN. Spin–orbit coupling, phonons and the ions' screening are left out. The result missed 45 measured optical gaps above 3 eV by 0.4 eV on average, against HSE06's 0.8. It averaged 0.3 eV too low above 5 eV. Those tests extrapolated the basis, where this calculation takes the DFT code's correction for it, and their errors needn't hold where compact d or f levels form a band edge. The DFT code calculates the quasiparticle levels and solves the equation. Our own scripts extrapolate both in k-points, apply the DFT code's correction for the incomplete basis, subtract the binding from the gap, and use the Wannier–Mott formula for an exciton that is too wide.", "caveats": ["No parameter was fitted to measurement, but r²SCAN is G₀W₀'s usual start here because it came nearest to measured gaps in tests, which may have included this crystal."]}, "notes": ["Optical gap by G₀W₀, with the Wannier–Mott model in place of the Bethe–Salpeter equation, in the DFT code, from r²SCAN's states on its structure from r²SCAN. Spin–orbit coupling, phonons and the ions' screening are left out."], "caution": "Some of these results are doubtful; see the notes after them.", "structure": {"cell": {"a": 5.736, "c": 9.278}, "sites": [["Ru", "2a", 0, 0, 0.25], ["Ru", "2d", 0.5, 0.5, 0], ["Ru", "4i", 0, 0.5, 0.1233], ["Ge", "4e", 0.3265, 0.3265, 0.25], ["Ge", "8j", 0.1517, 0.2823, 0.9143]], "relaxed_in": "r²SCAN", "starting_structure": "a calculated one from the Materials Project"}, "values": {"optical_gap_by_G₀W₀_and_the_Wannier–Mott_model_in_eV": "0.6 (with the binding by the Wannier–Mott model)", "energy_of_the_lowest_direct_exciton_by_G₀W₀_and_the_Wannier–Mott_model_in_eV": 0.6, "excess_of_the_least_direct_gap_over_the_band_gap_by_G₀W₀_before_the_exciton_in_eV": 0, "binding_energy_of_the_exciton_that_the_optical_gap_counts_in_eV": "0.01 (by the Wannier–Mott model)", "band_gap_by_G₀W₀_before_the_exciton_in_eV": 0.61, "is_found_to_have_a_dark_or_weak_lowest_exciton_with_no_bright_line_within_0.4_eV_(counted_as_no_if_its_brightness_isn't_calculated)": false}, "notes_on_the_results": {"notes": ["Band gap by G₀W₀: 0.61 eV, direct, at Γ. Other k-points, in another valley or along a flat band, lie so near an edge in energy that whether the gap is direct is too close to tell. Taken at face value, the conduction band is 0.03 eV higher at Z than at Γ.", "The bands' curvature at r²SCAN's least direct gap suggests an exciton with a radius of 51 Å, too wide for the equation's k-meshes, so the equation wasn't tried. The Wannier–Mott model stands in, with r²SCAN's masses and an electronic permittivity of 23.13 by perturbation theory. It gives a binding energy of 0.01 eV. The exciton's brightness isn't calculated.", "Optical gap: 0.60 eV, with a numerical error of about 0.25 eV. That error's share from the basis isn't measured for this crystal, but is taken as 40% of G₀W₀'s correction for it, and at least 0.25 eV.", "The compact d levels of Ru converge very slowly with the basis in GW, so where they form a band edge, the gap rests on the DFT code's correction for that basis, and may be off by a few tenths of an eV. But its accuracy isn't established for Ru, where the error may be larger."], "on_the_method": {"caveats": ["The bands' curvature at r²SCAN's least direct gap suggests an exciton with a radius of 51 Å, too wide for the equation's k-meshes, so the equation wasn't tried. The Wannier–Mott model stands in, with r²SCAN's masses and an electronic permittivity of 23.13 by perturbation theory. It gives a binding energy of 0.01 eV.", "The compact d levels of Ru converge very slowly with the basis in GW, so where they form a band edge, the gap rests on the DFT code's correction for that basis, and may be off by a few tenths of an eV. But its accuracy isn't established for Ru, where the error may be larger."], "uncertainty_of_the_calculation": {"optical gap": "0.25 eV"}}}, "run_times": {"this_calculation": ["G₀W₀@r²SCAN quasiparticle energies with their ground state, 2 runs (20 atoms, 841 bands, 100 eV screening cutoff): 33 s (18 k-points) and 96 s (32 k-points) on 16 vCPUs.", "G₀W₀@r²SCAN quasiparticle energies without the basis correction, with their ground state (20 atoms, 32 k-points, 841 bands, 100 eV screening cutoff): 2.3 min on 16 vCPUs (Intel Xeon).", "G₀W₀@r²SCAN quasiparticle energies with the basis correction, with their ground state (20 atoms, 32 k-points, 593 bands, 100 eV screening cutoff): 2.8 min on 16 vCPUs (Intel Xeon).", "r²SCAN single point with band energies (20 atoms, 72 k-points, bands at 7 k-points): 21 s on 4 vCPUs (AMD EPYC).", "r²SCAN single point with band energies (20 atoms, 128 k-points, bands at 53 k-points): 23 s on 16 vCPUs (AMD EPYC).", "r²SCAN DFPT permittivity and Born charges with their ground state (20 atoms, 294 k-points, 1,568-point k-mesh for the field's response in a reduced basis): 11 min on 32 vCPUs (Intel Xeon).", "Together these used 7.7 vCPU-hours."]}}